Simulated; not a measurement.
{"formula": "Ti3O5(OH)2", "space_group": "C2/m", "property": "relaxed structure and ground state", "method": {"name": "RPBE", "program": "dft", "in_general": "The crystal is relaxed with density functional theory in a plane-wave PAW code, using RPBE, a GGA functional, with spin. DFT starts from a learned potential's guess (PET-MAD or PET-OMat) where that lies near the starting structure, and from the starting structure too where the guess goes far. A few collinear magnetic orders are tried wherever a moment survives, and the relaxation keeps the starting symmetry unless such an order lowers it. All this is at 0 K, for perfectly ordered crystals, without zero-point energy, spin–orbit coupling, a Hubbard U or long-range dispersion forces."}, "values": {"volume_Å3_per_atom": 12.88, "density_g_per_cm3": 2.77, "formation_energy_eV_per_atom": -2.343, "band_gap_eV": 3.05, "least_direct_gap_eV": 3.17, "magnetic_order": "none"}, "structure": {"cell": {"a": 17.075, "b": 3.786, "c": 9.694, "beta": 99.31}, "sites": [["Ti", "4i", 0.1317, 0, 0.3444], ["Ti", "4i", 0.1783, 0, 0.0059], ["Ti", "4i", 0.2281, 0, 0.7096], ["O", "4i", 0.028, 0, 0.3515], ["O", "4i", 0.0921, 0, 0.1132], ["O", "4i", 0.1398, 0, 0.8262], ["O", "4i", 0.1728, 0, 0.5403], ["O", "4i", 0.242, 0, 0.2525], ["O", "4i", 0.2914, 0, 0.9597], ["O", "4i", 0.3401, 0, 0.6707], ["H", "4i", 0.0348, 0, 0.0943], ["H", "4i", 0.0278, 0, 0.6911]], "relaxed_in": "RPBE", "starting_structure": "a calculated one from the Materials Project", "before_relaxation": {"space_group": "C2/m", "cell": {"a": 16.74, "b": 3.778, "c": 9.507, "beta": 100.28}, "sites": [["Ti", "4i", 0.1271, 0, 0.3397], ["Ti", "4i", 0.1771, 0, 0.007], ["Ti", "4i", 0.2311, 0, 0.7113], ["O", "4i", 0.0217, 0, 0.3448], ["O", "4i", 0.0868, 0, 0.1059], ["O", "4i", 0.1393, 0, 0.8204], ["O", "4i", 0.1746, 0, 0.5368], ["O", "4i", 0.2386, 0, 0.2476], ["O", "4i", 0.2925, 0, 0.9601], ["O", "4i", 0.3452, 0, 0.6755], ["H", "4i", 0.0282, 0, 0.0948], ["H", "4i", 0.037, 0, 0.6942]]}}, "notes_on_the_results": {"notes": ["Relaxed Ti₃O₅(OH)₂: space group C2/m, 24 atoms in the primitive cell, 12.88 Å³ per atom, 2.77 g/cm³", "Neighbours: Ti1 has 6 O (4 at 1.78 to 1.96 and 2 at 2.21 to 2.23 Å) [TiO₆ octahedron, uneven bonds, angles 75 to 105°]. Ti2 has 6 O (5 at 1.76 to 2.05 and 1 at 2.46 Å) [TiO₆ octahedron, uneven bonds, angles 75 to 110°]. Ti3 has 6 O (1 at 1.76, 4 at 1.98 to 2.03 and 1 at 2.49 Å) [TiO₆ octahedron, uneven bonds, angles 73 to 105°]. O1 has 1 H at 0.97 Å and 1 Ti at 1.78 Å. O2 has 1 H at 0.96 Å and 2 Ti at 1.94 and 2.23 Å (Ti–O–Ti 114°). O3 has 2 Ti at 1.76 and 2.03 Å (111° apart). O4 has 2 Ti at 1.76 and 1.92 Å (169° apart). O5 has 4 Ti (2 at 1.98, 1 at 2.21 and 1 at 2.46 Å). O6 has 4 Ti (2 at 1.98, 1 at 2.05 and 1 at 2.49 Å). O7 has 3 Ti (2 at 1.96 and 1 at 2.01 Å). H1 has 1 O at 0.96 Å, and faces 1 O at 2.71 Å (O–H···O 144°). H2 has 1 O at 0.97 Å, and faces 1 O at 2.14 Å (O–H···O 167°). The shortest Ti–Ti distance is 3.11 Å.", "The strongest bonds, judged by their lengths, form layers, and the shortest contact between those is H–H at 2.01 Å. Between atoms other than H it is O–O at 3.10 Å.", "DFT ends in this structure both from the starting structure and from a learned potential's guess.", "Formation energy: −2.343 eV per atom, from hcp Ti (space group P6_3/mmc), O₂ molecules and H₂ molecules.", "Magnetism: no moments survive from a start with parallel spins.", "Band gap (RPBE): 3.05 eV, indirect, from a point near k = (0.42, 0.36, −0.04) to Γ. The least direct gap is 3.17 eV, at the zone-boundary point k = (0, 0, 0.5). Here k is in the reciprocal axes of the conventional cell."]}, "run_times": {"this_calculation": ["RPBE single point, 2 runs (24 atoms, 36 k-points, spin-polarised): 12 s each on 4 vCPUs (AMD EPYC).", "RPBE relaxation, 3 runs (24 atoms): from 8 s (36 k-points, 2 steps) to 10 s (36 k-points, 13 steps) on 16 vCPUs, summing to 27 s.", "RPBE relaxation, 2 runs (24 atoms, 24 k-points): 7 s (3 steps) and 26 s (9 steps) on 4 vCPUs (AMD EPYC).", "RPBE single point with band energies (24 atoms, 36 k-points, bands at 61 k-points): 8 s on 16 vCPUs (Intel Xeon).", "RPBE single point with band energies (24 atoms, 36 k-points, bands at 25 k-points): 9 s on 4 vCPUs (AMD EPYC).", "Together these used 14 vCPU-minutes."]}}